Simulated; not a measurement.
{"formula": "Tl2SnAs2S6", "space_group": "P-3", "property": "Seebeck coefficient against doping and temperature", "of": {"carriers": "electrons"}, "method": {"name": "Boltzmann equation at a constant relaxation time, on r²SCAN's bands with spin–orbit coupling and without rVV10", "program": "The DFT code and BoltzTraP2 26.3.1", "known_error": "In our only tests with gaps over 1 eV in r²SCAN, on three oxides and TiCoSb, whose gaps reach 2.2 eV, it fell short of all 14 measured coefficients, typically by a third."}, "notes": ["BoltzTraP2 interpolated the bands from 301 k-points that symmetry leaves distinct, and misses further points near the edges by about 2 meV.", "Each mass is that of one parabolic band with as many electrons and the same conductivity or Seebeck coefficient.", "The values without an axis are for grains of all orientations side by side.", "While one sign of carrier conducts, the coefficient depends on how the relaxation time changes with energy, and not on its length. The second set of values has scattering in proportion to the density of states, which in doped crystals missed measurements by more, nearly always falling short, and sometimes had the wrong sign.", "Doping only moves the Fermi level in the static crystal's bands, which is crude at 10²¹ per cm³. Phonon drag and polarons are left out, and whether the crystal can be so doped or so heated isn't calculated.", "The remaining notes are on the crystal's structure and ground state.", "The gap in r²SCAN+rVV10 is typically 20 to 30% too narrow, by our tests."], "values": {"net_doping_per_cm3": [1e+18, 1e+19, 1e+20, 1e+21], "seebeck_coefficient_microvolt_per_K": {"300 K": [-370, -184, -55, -28], "600 K": [-466, -272, -114, -47], "900 K": [-530, -338, -167, -61]}, "seebeck_coefficient_with_scattering_by_density_of_states_microvolt_per_K": {"300 K": [-318, -138, -17, -28], "600 K": [-404, -210, -44, -20], "900 K": [-457, -261, -81, -7]}, "seebeck_coefficient_by_axis_microvolt_per_K": {"a": {"300 K": [-372, -186, -60, -28], "600 K": [-471, -278, -122, -48], "900 K": [-541, -348, -178, -61]}, "c": {"300 K": [-365, -177, -36, -39], "600 K": [-442, -247, -67, -42], "900 K": [-482, -291, -104, -61]}}, "conductivity_over_relaxation_time_1e18_per_ohm_m_s": {"300 K": [0.072, 0.71, 6.0, 26], "600 K": [0.065, 0.64, 5.3, 26], "900 K": [0.054, 0.53, 4.5, 24]}, "conductivity_over_relaxation_time_by_axis_1e18_per_ohm_m_s": {"a": {"300 K": [0.084, 0.83, 7.4, 38], "600 K": [0.078, 0.77, 6.7, 37], "900 K": [0.067, 0.66, 5.8, 34]}, "c": {"300 K": [0.049, 0.47, 3.3, 2.0], "600 K": [0.04, 0.38, 2.6, 2.6], "900 K": [0.028, 0.27, 1.9, 3.2]}}, "undoped_seebeck_coefficient_microvolt_per_K": {"900 K": -355}, "undoped_seebeck_coefficient_with_scattering_by_density_of_states_microvolt_per_K": {"900 K": -662}, "undoped_seebeck_coefficient_by_axis_microvolt_per_K": {"a": {"900 K": -436}, "c": {"900 K": -60}}, "undoped_conductivity_over_relaxation_time_1e18_per_ohm_m_s": {"900 K": 0.0053}, "undoped_conductivity_over_relaxation_time_by_axis_1e18_per_ohm_m_s": {"a": {"900 K": 0.0063}, "c": {"900 K": 0.0034}}, "undoped_carriers_of_each_sign_per_cm3": {"900 K": 7.7e+16}, "fermi_level_above_the_conduction_band_bottom_eV": {"300 K": [-0.05, 0.03, 0.18, 0.46], "600 K": [-0.15, -0.02, 0.16, 0.45], "900 K": [-0.29, -0.1, 0.11, 0.44]}, "conductivity_mass_in_electron_masses": {"300 K": [0.39, 0.4, 0.47, 1.1], "600 K": [0.43, 0.44, 0.53, 1.1], "900 K": [0.52, 0.53, 0.62, 1.2]}, "seebeck_mass_in_electron_masses": {"300 K": [0.38, 0.39, 0.4, 0.93], "600 K": [0.4, 0.41, 0.45, 0.8], "900 K": [0.46, 0.46, 0.52, 0.69]}, "highest_power_factor_over_relaxation_time_1e10_W_per_m_K2_s": {"300 K": 2.7, "600 K": 7.6, "900 K": 14}, "doping_at_that_power_factor_per_cm3": {"300 K": 7e+20, "600 K": 5e+20, "900 K": 3e+20}, "seebeck_coefficient_at_that_power_factor_microvolt_per_K": {"300 K": -37, "600 K": -67, "900 K": -114}, "with_a_coefficient_of_at_least_100_microvolt_per_K": {"highest_power_factor_over_relaxation_time_1e10_W_per_m_K2_s": {"300 K": 2.5, "600 K": 6.9}, "doping_at_that_power_factor_per_cm3": {"300 K": 2e+19, "600 K": 7e+19}, "seebeck_coefficient_at_that_power_factor_microvolt_per_K": {"300 K": -135, "600 K": -132}}, "gap_of_these_bands_eV": 1.25}, "structure": {"cell": {"a": 6.685, "c": 7.155}, "sites": [["Tl", "2d", "1/3", "2/3", 0.3831], ["Sn", "1a", 0, 0, 0], ["As", "2d", "1/3", "2/3", 0.9253], ["S", "6g", 0.1203, 0.3347, 0.7679]], "relaxed_in": "r²SCAN+rVV10", "starting_structure": "a measured one from the Crystallography Open Database"}, "ground_state": {"method": "r²SCAN+rVV10", "program": "dft", "energy_above_hull_meV_per_atom": 0, "magnetic_order": "none"}, "notes_on_the_results": {"notes": ["The bands have a gap of 1.25 eV, against a gap of 1.27 eV without spin–orbit coupling.", "Within 0.3 eV of their bottom, the conduction bands have minima at A (one valley). Valleys with a barrier of under 15 meV between them count as one.", "The undoped values hang on the gap, and the coefficient above all on the assumption that electrons and holes have the same relaxation time. At 900 K they hold only for a perfect crystal, since a real one's defects can outnumber so few carriers. At 300 and 600 K the gap is too wide for the sums to give them.", "The highest power factor is sought among the dopings of 10¹⁷ to 10²¹ per cm³ that give the coefficient the carriers' own sign, and leave the Fermi level within 0.5 eV of the gap. At 300 and 600 K its coefficient is under 100 μV/K in size, so the carriers' own conduction of heat would leave a poor thermoelectric."]}, "run_times": {"this_property": ["r²SCAN single point, 2 runs (11 atoms): 9 s (4×4×4 k-mesh) and 15 s (150 k-points) on 4 vCPUs (AMD EPYC).", "r²SCAN single point with band energies, 3 runs (11 atoms, 4×4×4 k-mesh): from 11 s (bands at 15 k-points) to 14 s (bands at 26 k-points) on 4 vCPUs (AMD EPYC), summing to 38 s.", "r²SCAN+SOC single point with band energies, 3 runs (11 atoms, 4×4×4 k-mesh): from 11 s (bands at 28 k-points) to 39 s (bands at 172 k-points) on 16 vCPUs (AMD EPYC), summing to 76 s.", "BoltzTraP2, band interpolation and Boltzmann transport (11 atoms, 9 bands, 301 irreducible k-points): 5 s on 4 vCPUs (AMD EPYC).", "BoltzTraP2, band interpolation and search for valleys (11 atoms, 9 bands, 301 irreducible k-points): 3 s on 4 vCPUs (AMD EPYC).", "Together these used 25 vCPU-minutes."]}}